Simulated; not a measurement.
{"formula": "MnPd15Zn4", "space_group": "P4/mmm", "property": "electric field gradients and quadrupole couplings", "method": {"name": "r²SCAN", "program": "our DFT code", "known_error": "In our tests on 74 crystals, none a known magnet or with a U, 83 quadrupole couplings lay typically 10% from the measured ones, but small ones can be far off, and in four salts with nearly degenerate d orbitals Fe's Mössbauer splittings were mostly 1.6 to 3 times too large."}, "notes": ["The gradients are for atoms at rest. Vzz is the tensor's principal value of largest size. A coupling is the size of eQVzz/h, for the isotope's tabulated quadrupole moment Q (Stone, IAEA, INDC(NDS)-0833, 2021). A site's number counts its element's sites in the structure's order.", "The gradients are those of the magnetic state, whose order, uneven filling of the orbitals or slight distortion can give a site a gradient or an asymmetry that the structure's symmetry forbids. Where it makes a site's atoms differ, the largest is given. An NQR line leaves out the hyperfine field of that order, which would split it.", "The remaining notes are on the crystal's structure and ground state.", "r²SCAN can give a metal moments that are too large, or that the real one lacks, and can choose the wrong order."], "caution": "Some of these results are doubtful; see the notes after them.", "structure": {"cell": {"a": 3.877, "c": 19.398}, "sites": [["Mn", "1a", 0, 0, 0], ["Pd", "1c", 0.5, 0.5, 0], ["Pd", "2e", 0, 0.5, 0.5], ["Pd", "2h", 0.5, 0.5, 0.2005], ["Pd", "2h", 0.5, 0.5, 0.4004], ["Pd", "4i", 0, 0.5, 0.1012], ["Pd", "4i", 0, 0.5, 0.3008], ["Zn", "2g", 0, 0, 0.2019], ["Zn", "2g", 0, 0, 0.4002]], "relaxed_in": "r²SCAN", "starting_structure": "a calculated one from the Alexandria database"}, "values": {"sites": {"Mn": {"Vzz_1e21_V_per_m2": -0.17, "asymmetry": 0.0, "Vzz_axis": "along c", "isotope": "55Mn", "quadrupole_coupling_size_MHz": 1.38, "highest_NQR_line_MHz": 0.415}, "Pd1": {"Vzz_1e21_V_per_m2": -2.71, "asymmetry": 0.0, "isotope": "105Pd", "quadrupole_coupling_size_MHz": 43.3, "highest_NQR_line_MHz": 13.0}, "Pd2": {"Vzz_1e21_V_per_m2": -1.12, "asymmetry": 0.24, "isotope": "105Pd", "quadrupole_coupling_size_MHz": 17.9, "highest_NQR_line_MHz": 5.3}, "Pd3": {"Vzz_1e21_V_per_m2": -1.54, "asymmetry": 0.0, "isotope": "105Pd", "quadrupole_coupling_size_MHz": 24.6, "highest_NQR_line_MHz": 7.37}, "Pd4": {"Vzz_1e21_V_per_m2": -1.06, "asymmetry": 0.0, "isotope": "105Pd", "quadrupole_coupling_size_MHz": 17.0, "highest_NQR_line_MHz": 5.1}, "Pd5": {"Vzz_1e21_V_per_m2": -1.9, "asymmetry": 0.08, "isotope": "105Pd", "quadrupole_coupling_size_MHz": 30.3, "highest_NQR_line_MHz": 9.08}, "Pd6": {"Vzz_1e21_V_per_m2": -0.95, "asymmetry": 0.15, "isotope": "105Pd", "quadrupole_coupling_size_MHz": 15.1, "highest_NQR_line_MHz": 4.52}, "Zn1": {"Vzz_1e21_V_per_m2": 0.0}, "Zn2": {"Vzz_1e21_V_per_m2": -0.07, "asymmetry": 0.0, "isotope": "67Zn", "quadrupole_coupling_size_MHz": 0.204, "highest_NQR_line_MHz": 0.061}}}, "ground_state": {"method": "r²SCAN", "program": "our DFT code", "energy_above_hull_meV_per_atom": 41, "magnetic_order": "ferromagnetic", "kind_of_order_is_decided_in_this_method": false}, "notes_on_the_results": {"notes": ["By Löwdin's projections, Mn's d orbitals hold 5.43 electrons, and dxy + dx²−y² − (dxz + dyz)/2 − dz² is −0.01, with z along the axis of Vzz. These counts move charge from anions to cations, so they compare only between sites with like neighbours, and to about 0.03 electron. A positive imbalance makes Vzz more positive, but uneven p orbitals, which aren't counted, often outweigh it.", "At Zn1, Vzz is under 0.005 in size, and is counted as zero.", "The gradient at Pd1, Pd2, Pd3, Pd4, Pd5 and Pd6 is what is left of large parts that cancel. In our repeats of gradients over 0.3 × 10²¹ V/m² that passed our other checks, our DFT code's and VASP's sizes differed by over a quarter at 3 of 36 sites of Pd and 12 of 55 of Pt.", "At Pd1, Pd2, Pd3, Pd4, Pd5, Pd6 and Zn2, a coarser mesh of k-points may change the gradient by up to a quarter, or by 0.04 × 10²¹ V/m² where it is small.", "The remaining notes are on the crystal's structure and ground state.", "The magnetic order is undecided, since the lowest states are too close to rank with confidence."]}, "run_times": {"this_property": ["Our DFT code, r²SCAN single point with electric field gradients, 2 runs (20 atoms, spin-polarised): 2.7 min (324 k-points) and 4.2 min (676 k-points) on 16 vCPUs (Intel Xeon).", "Our DFT code, r²SCAN single point (20 atoms, 784 k-points, spin-polarised): 5.3 min on 16 vCPUs (Intel Xeon).", "Together these used 3.3 vCPU-hours."]}}